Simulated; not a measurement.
{"formula": "SrMgRhSn2", "space_group": "P4/nmm", "property": "Mössbauer parameters", "of": {"nucleus": "119Sn"}, "method": {"name": "r²SCAN", "program": "dft", "known_error": "In our tests its isomer shifts missed 27 measured ones by 0.12 mm/s on average, and its splittings were typically a quarter off, and too large for tin(II)."}, "notes": ["The parameters are for atoms at rest. Velocities are for the γ ray of 23.87 keV. The splitting has the sign of eQVzz, for the excited level's tabulated quadrupole moment Q of −132 mb (Stone, IAEA, INDC(NDS)-0833, 2021). A site's number counts its element's sites in the structure's order.", "The isomer shift is against CaSnO₃ or SnO₂, from the density at the nucleus by a straight line that is fitted to the measured shifts of 27 sites. How well it ranks similar crystals hasn't been tested.", "Spin–orbit coupling is left out, which can move the gradients at and beside Sn. In our tests it moved some heavy elements' by next to nothing, and Bi's in Bi₂Se₃ by over half."], "structure": {"origin_choice": 2, "cell": {"a": 4.669, "c": 11.409}, "sites": [["Sr", "2c", 0.25, 0.25, 0.2653], ["Mg", "2a", 0.75, 0.25, 0], ["Rh", "2c", 0.25, 0.25, 0.6114], ["Sn", "2b", 0.75, 0.25, 0.5], ["Sn", "2c", 0.25, 0.25, 0.8408]], "relaxed_in": "r²SCAN", "starting_structure": "a calculated one from the Open Quantum Materials Database"}, "values": {"sites": {"Sn1": {"isomer_shift_mm_per_s": 1.76, "quadrupole_splitting_mm_per_s": 0.29, "Vzz_1e21_V_per_m2": -3.47, "asymmetry": 0, "Vzz_axis": "along c"}, "Sn2": {"isomer_shift_mm_per_s": 1.88, "quadrupole_splitting_mm_per_s": 0.01}}, "mean_isomer_shift_mm_per_s": 1.82}, "ground_state": {"method": "r²SCAN", "program": "dft", "energy_above_hull_meV_per_atom": 33, "magnetic_order": "none"}, "notes_on_the_results": {"notes": ["At Sn2, a coarser mesh of k-points changes the quadrupole splitting by 0.01 mm/s.", "So its gradient, in 10²¹ V/m², isn't given as a value: Vzz = −0.171 along c (towards a neighbouring Rh) and η = 0.", "By Löwdin's projections, Sn1's valence shell holds 1.33 s and 2.63 p electrons, of which the p orbital along the axis of Vzz holds 0.95 electrons, and the two across it 0.84 each on average; Sn2's valence shell holds 1.49 s and 3.65 p electrons, of which the p orbital along the axis of Vzz holds 1.16 electrons, and the two across it 1.24 each on average. These counts move charge from anions to cations, so they compare only between sites with like neighbours, and to about 0.03 electron. In our tests an imbalance of under 0.2 electron followed the gradient poorly. In a few test crystals an s electron was worth about +3.6 mm/s of shift, and a p electron −0.4."]}, "run_times": {"this_property": ["r²SCAN single point with electric field gradients, 2 runs (10 atoms): 11 s (768 k-points) and 18 s (1,620 k-points) on 16 vCPUs (AMD EPYC).", "r²SCAN single point (10 atoms, 384 k-points): 25 s on 4 vCPUs (AMD EPYC).", "Together these used 9.4 vCPU-minutes."]}}